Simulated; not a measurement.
{"formula": "CaMgAu5", "space_group": "I-4m2", "property": "phonon-limited electrical resistivity", "method": {"name": "Harmonic phonons and their coupling to the electrons by linear response in r²SCAN, without spin–orbit coupling, and then the Boltzmann equation, whose result our own script scales to the converged plasma energy", "program": "dft", "known_error": "In our tests it gave 0.35 to 1.6 times the measured resistivities of 37 compounds, and typically 0.85 times."}, "notes": ["Ca and Mg are ordered here on sites with like surroundings, over which a real sample may mix them at random. The resistivity is the ordered model's. Scattering by disorder is left out, and can far outweigh the phonons', so the disordered alloy's may be many times higher.", "The mesh of phonons stands for a supercell 16 Å wide. The electrons' smearing of 0.4 eV, with which the phonons were calculated, can hide a weak charge-density wave. For the sums over the Fermi surface, the phonons and their coupling were interpolated onto a much denser mesh.", "The resistivity that is given without an axis is the inverse of the conductivity's mean over directions, the mean free path is a mean too, and the plasma energy a root mean square.", "Spin–orbit coupling is left out, which may matter with Au.", "In our tests on 20 superconductors, λ in r²SCAN was typically 1.5 times the value inferred from experiment."], "caution": "Some of these results are doubtful; see the notes after them.", "values": {"resistivity_300K_microohm_cm": 17, "resistivity_by_axis_300K_microohm_cm": {"a": 16, "c": 19}, "resistivity_rise_300K_percent_per_K": 0.34, "resistivity_77K_microohm_cm": 3.7, "resistivity_of_8nm_wire_along_best_of_three_axes_300K_microohm_cm": 33, "current_weighted_mean_free_path_300K_nm": 9.7, "drude_lifetime_300K_fs": 11, "electronic_thermal_conductivity_by_wiedemann_franz_300K_W_per_m_K": 43, "plasma_energy_eV": 5.2, "plasma_energy_by_axis_eV": {"a": 5.3, "c": 5.0}, "root_mean_square_fermi_speed_1e6_m_per_s": 0.79, "states_of_both_spins_at_fermi_level_per_eV_per_atom": 0.32, "electron_phonon_coupling_lambda": 0.39, "transport_electron_phonon_coupling": 0.39, "phonon_energy_below_which_half_of_the_transport_coupling_lies_meV": 7.4, "phonon_energy_below_which_half_of_the_resistivity_at_77K_lies_meV": 6.8}, "structure": {"cell": {"a": 7.115, "c": 5.367}, "sites": [["Ca", "2a", 0, 0, 0], ["Mg", "2c", 0, 0.5, 0.25], ["Au", "2d", 0, 0.5, 0.75], ["Au", "8g", 0.3021, 0.3021, 0]], "relaxed_in": "r²SCAN", "starting_structure": "a calculated one, made by putting other elements into a structure from the Materials Project or the Crystallography Open Database and relaxing it with the learned potential PET-OMat"}, "ground_state": {"method": "r²SCAN", "program": "dft", "energy_above_hull_meV_per_atom": 0, "magnetic_order": "none"}, "notes_on_the_results": {"notes": ["In μΩ cm, the resistivity is 1207 times the transport coupling, λ_tr, over the square of the plasma energy in eV, times 0.99 for how fully 300 K excites the phonons, and times 0.99 for the rest: the current favours the states that scatter least, and the bands change within kT of the Fermi level. The rise with temperature and the value at 77 K are by Ziman's formula, which at 77 K lay 10 to 80% above the full Boltzmann equation in our tests.", "The wire is a square one along a, the best of three directions at right angles, whose walls scatter every electron diffusely. Wires in other directions may differ: in our two tests on cubic metals, they gave up to 7% more in NiAl, and about twice as much in ReO₃.", "The mean free path isn't scaled to the converged plasma energy, and its convergence with the mesh for the Fermi surface wasn't checked. With an eighth of the points on the mesh for the Fermi surface, the resistivity comes out within 1%, and the wire's differs by under 1%. The full mesh's density of states is within 3% of the converged one. The phonons' own mesh wasn't refined. The phonons were calculated directly at none of the wavevectors that would double the primitive cell, so an instability there could be missed."]}, "run_times": {"this_property": ["r²SCAN single point, 2 runs (7 atoms): 9 s (96 k-points) and 37 s (9×9×9 k-mesh) on 4 vCPUs (Intel Xeon).", "r²SCAN relaxation (7 atoms, 7×7×7 k-mesh, 2 steps): 21 s on 4 vCPUs (Intel Xeon).", "r²SCAN DFPT electron–phonon coupling with its ground state, Boltzmann resistivity and Eliashberg equations (7 atoms, 6×6×6 k-mesh, 3×3×3 q-mesh, 16×16×16 fine k- and q-mesh): 11 min on 60 vCPUs (Intel Xeon).", "Together these used 11 vCPU-hours."]}}